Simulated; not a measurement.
{"formula": "C15H15NO3S", "space_group": "P-1", "property": "electric field gradients and quadrupole couplings", "method": {"name": "r²SCAN+rVV10", "program": "dft", "known_error": "In our tests on 74 crystals, 83 quadrupole couplings of various elements lay typically 10% from the measured ones, and within 25% four times in five, though small ones can be far off."}, "notes": ["The gradients are for atoms at rest. Vzz is the tensor's principal value of largest size. A coupling is the size of eQVzz/h, for the isotope's tabulated quadrupole moment Q (Stone, IAEA, INDC(NDS)-0833, 2021). A site's number counts its element's sites in the structure's order.", "Our tests had no ²H, and no ¹⁴N in a molecule. Where water or a CH₃, NH₃ or NH₄ group turns, a measured coupling is an average, and can be far smaller.", "The remaining notes are on the crystal's structure and ground state.", "In a crystal of molecules, the gap in r²SCAN+rVV10 was typically 35 to 45% narrower than by G₀W₀ in our tests."], "caution": "Some of these results are doubtful; see the notes after them.", "values": {"sites": {"C1": {"Vzz_1e21_V_per_m2": 3.18, "asymmetry": 0.11}, "C2": {"Vzz_1e21_V_per_m2": 3.61, "asymmetry": 0.81}, "C3": {"Vzz_1e21_V_per_m2": 1.69, "asymmetry": 0.94}, "C4": {"Vzz_1e21_V_per_m2": 3.04, "asymmetry": 0.16}, "C5": {"Vzz_1e21_V_per_m2": 2.69, "asymmetry": 0.23}, "C6": {"Vzz_1e21_V_per_m2": 2.75, "asymmetry": 0.17}, "C7": {"Vzz_1e21_V_per_m2": 3.07, "asymmetry": 0.19}, "C8": {"Vzz_1e21_V_per_m2": 3.06, "asymmetry": 0.21}, "C9": {"Vzz_1e21_V_per_m2": 2.71, "asymmetry": 0.04}, "C10": {"Vzz_1e21_V_per_m2": -2.18, "asymmetry": 0.34}, "C11": {"Vzz_1e21_V_per_m2": 0.99, "asymmetry": 0.25}, "C12": {"Vzz_1e21_V_per_m2": 3.48, "asymmetry": 0.22}, "C13": {"Vzz_1e21_V_per_m2": 2.86, "asymmetry": 0.06}, "C14": {"Vzz_1e21_V_per_m2": 0.67, "asymmetry": 0.87}, "C15": {"Vzz_1e21_V_per_m2": 3.33, "asymmetry": 0.24}, "H1": {"Vzz_1e21_V_per_m2": 2.88, "asymmetry": 0.06, "isotope": "2H", "quadrupole_coupling_size_MHz": 0.199, "highest_NQR_line_MHz": 0.152}, "H2": {"Vzz_1e21_V_per_m2": 2.86, "asymmetry": 0.05, "isotope": "2H", "quadrupole_coupling_size_MHz": 0.198, "highest_NQR_line_MHz": 0.151}, "H3": {"Vzz_1e21_V_per_m2": 2.8, "asymmetry": 0.08, "isotope": "2H", "quadrupole_coupling_size_MHz": 0.193, "highest_NQR_line_MHz": 0.149}, "H4": {"Vzz_1e21_V_per_m2": 2.85, "asymmetry": 0.07, "isotope": "2H", "quadrupole_coupling_size_MHz": 0.197, "highest_NQR_line_MHz": 0.151}, "H5": {"Vzz_1e21_V_per_m2": 2.94, "asymmetry": 0.06, "isotope": "2H", "quadrupole_coupling_size_MHz": 0.203, "highest_NQR_line_MHz": 0.155}, "H6": {"Vzz_1e21_V_per_m2": 2.85, "asymmetry": 0.08, "isotope": "2H", "quadrupole_coupling_size_MHz": 0.197, "highest_NQR_line_MHz": 0.152}, "H7": {"Vzz_1e21_V_per_m2": 2.77, "asymmetry": 0.04, "isotope": "2H", "quadrupole_coupling_size_MHz": 0.192, "highest_NQR_line_MHz": 0.146}, "H8": {"Vzz_1e21_V_per_m2": 3.12, "asymmetry": 0.2, "isotope": "2H", "quadrupole_coupling_size_MHz": 0.215, "highest_NQR_line_MHz": 0.173}, "H9": {"Vzz_1e21_V_per_m2": 2.86, "asymmetry": 0.04, "isotope": "2H", "quadrupole_coupling_size_MHz": 0.198, "highest_NQR_line_MHz": 0.15}, "H10": {"Vzz_1e21_V_per_m2": 2.82, "asymmetry": 0.04, "isotope": "2H", "quadrupole_coupling_size_MHz": 0.195, "highest_NQR_line_MHz": 0.148}, "H11": {"Vzz_1e21_V_per_m2": 2.78, "asymmetry": 0.03, "isotope": "2H", "quadrupole_coupling_size_MHz": 0.192, "highest_NQR_line_MHz": 0.146}, "H12": {"Vzz_1e21_V_per_m2": 2.79, "asymmetry": 0.04, "isotope": "2H", "quadrupole_coupling_size_MHz": 0.193, "highest_NQR_line_MHz": 0.146}, "H13": {"Vzz_1e21_V_per_m2": 2.82, "asymmetry": 0.05, "isotope": "2H", "quadrupole_coupling_size_MHz": 0.195, "highest_NQR_line_MHz": 0.148}, "H14": {"Vzz_1e21_V_per_m2": 2.77, "asymmetry": 0.01, "isotope": "2H", "quadrupole_coupling_size_MHz": 0.191, "highest_NQR_line_MHz": 0.144}, "H15": {"Vzz_1e21_V_per_m2": 2.81, "asymmetry": 0.03, "isotope": "2H", "quadrupole_coupling_size_MHz": 0.194, "highest_NQR_line_MHz": 0.147}, "O1": {"Vzz_1e21_V_per_m2": 11.4, "asymmetry": 0.16, "isotope": "17O", "quadrupole_coupling_size_MHz": 7.08, "highest_NQR_line_MHz": 2.11}, "O2": {"Vzz_1e21_V_per_m2": -16.2, "asymmetry": 0.05, "isotope": "17O", "quadrupole_coupling_size_MHz": 10.0, "highest_NQR_line_MHz": 3.01}, "O3": {"Vzz_1e21_V_per_m2": 12.3, "asymmetry": 0.16, "isotope": "17O", "quadrupole_coupling_size_MHz": 7.6, "highest_NQR_line_MHz": 2.27}, "N": {"Vzz_1e21_V_per_m2": -8.46, "asymmetry": 0.44, "Vzz_axis": "at 85° to the line to its nearest atom, an H", "isotope": "14N", "quadrupole_coupling_size_MHz": 4.18, "highest_NQR_line_MHz": 3.6}, "S": {"Vzz_1e21_V_per_m2": 5.83, "asymmetry": 0.27, "isotope": "33S", "quadrupole_coupling_size_MHz": 9.78, "highest_NQR_line_MHz": 4.95}}}, "structure": {"cell": {"a": 6.35, "b": 10.281, "c": 10.626, "alpha": 81.35, "beta": 72.67, "gamma": 84.3}, "sites": [["C", "2i", 0.0075, 0.1747, 0.0192], ["C", "2i", -0.014, 0.5117, 0.7343], ["C", "2i", 0.0027, 0.3918, 0.8303], ["C", "2i", 0.1507, 0.7038, 0.1456], ["C", "2i", 0.1473, 0.8129, 0.0517], ["C", "2i", 0.1569, 0.2714, 0.9965], ["C", "2i", 0.1582, 0.3817, 0.9019], ["C", "2i", 0.1683, 0.8983, 0.5992], ["C", "2i", 0.2387, 0.9956, 0.6525], ["C", "2i", 0.2921, 0.7792, 0.5863], ["C", "2i", 0.3144, 0.4874, 0.8847], ["C", "2i", 0.4275, 0.9729, 0.6961], ["C", "2i", 0.4538, 0.1489, 0.316], ["C", "2i", 0.5018, 0.0757, 0.7569], ["C", "2i", 0.4823, 0.7545, 0.6278], ["H", "2i", -0.0085, 0.9095, 0.9061], ["H", "2i", 0.0206, 0.9135, 0.5666], ["H", "2i", 0.1465, 0.0903, 0.6598], ["H", "2i", 0.2711, 0.692, 0.2009], ["H", "2i", 0.2662, 0.8873, 0.0331], ["H", "2i", 0.2725, 0.2644, 0.055], ["H", "2i", 0.2371, 0.5859, 0.8694], ["H", "2i", 0.3018, 0.4604, 0.6156], ["H", "2i", 0.3071, 0.1692, 0.2824], ["H", "2i", 0.3687, 0.4807, 0.9735], ["H", "2i", 0.3191, 0.9169, 0.2804], ["H", "2i", 0.4219, 0.1723, 0.7375], ["H", "2i", 0.4197, 0.3378, 0.3828], ["H", "2i", 0.4613, 0.4784, 0.8004], ["H", "2i", 0.4611, 0.0502, 0.8649], ["O", "2i", 0.0193, 0.7041, 0.4739], ["O", "2i", 0.1744, 0.4108, 0.2494], ["O", "2i", 0.4085, 0.6148, 0.4102], ["N", "2i", 0.1696, 0.5271, 0.6246], ["S", "2i", 0.216, 0.6587, 0.5105]], "relaxed_in": "r²SCAN+rVV10", "starting_structure": "a measured one from the Crystallography Open Database"}, "ground_state": {"method": "r²SCAN+rVV10", "program": "dft", "energy_above_hull_meV_per_atom": 192, "magnetic_order": "none"}, "notes_on_the_results": {"notes": ["By Löwdin's projections, N's p orbital along the axis of Vzz holds 1.68 electrons, and the two across it 1.27 each on average. These counts move charge from anions to cations, so they compare only between sites with like neighbours, and to about 0.03 electron. In our tests such counts followed large changes of a gradient, but not always those of about 10%.", "Where the asymmetry is near 1, Vzz's sign and axis say little.", "The remaining notes are on the crystal's structure and ground state.", "Its volume ends 8% smaller than in the measured structure from which it began. The calculation leaves out thermal and zero-point expansion."]}, "run_times": {"this_property": ["r²SCAN+rVV10 single point with electric field gradients (70 atoms, 60 k-points): 23 s on 16 vCPUs (AMD EPYC).", "r²SCAN+rVV10 single point (70 atoms, 60 k-points): 34 s on 16 vCPUs (AMD EPYC).", "Together these used 15 vCPU-minutes."]}}